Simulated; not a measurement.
{"formula": "MgGeTeO6", "space_group": "P-31c", "property": "point defect", "of": {"defect": "Sb on Te's site"}, "method": {"name": "r²SCAN supercell at one k-point, searched from several starting structures in PBEsol, corrected for its size, and set against HSE06's band edges", "program": "VASP 6.6.1, with our DFT code for the band edges and the permittivity, and pydefect 0.10.1 for the correction", "known_error": "Twenty-four acceptors' levels were 0.26 eV from measured ones on average, and mostly too deep, and localised holes were up to 0.8 eV too deep; formation energies were 0.5 eV off for Schottky and Frenkel pairs, nearly all in halides, and a like calculation of neutral oxygen vacancies was 0.8 eV off."}, "notes": ["Charges from +3 to −1 were calculated, in a supercell of 72 atoms whose images lie 9.9 Å apart. There, at one mean-value k-point, away from Γ, VASP relaxed 15 defect structures with PBEsol, and then, with r²SCAN, the best at each charge that the defect held. A relaxation stops, often at its first step in the second functional, once it is predicted to gain under 4 meV more in the first or 8 meV in the second, and that gain is counted. One that runs out of steps may have up to 50 meV left. The size correction (after Kumagai and Oba) uses a static permittivity of 7.8 to 10.6 by axis.", "The remaining notes are on the crystal's structure and ground state.", "The gap in r²SCAN is typically 20 to 30% too narrow, by our tests."], "caution": "Some of these results are doubtful; see the notes after them.", "structure": {"cell": {"a": 4.969, "c": 9.096}, "sites": [["Mg", "2b", 0, 0, 0], ["Ge", "2c", "1/3", "2/3", 0.25], ["Te", "2d", "2/3", "1/3", 0.25], ["O", "12i", 0.0045, 0.359, 0.1354]], "relaxed_in": "r²SCAN", "starting_structure": "a calculated one from the Alexandria database"}, "values": {"host_band_gap_eV": 4.73, "stable_charges": [0, -1], "further_charges_may_be_stable": true, "transition_levels": [{"charges": "0/-1", "above_valence_band_eV": 1.72, "below_conduction_band_eV": 3.01, "kind": "hole localised at the defect"}], "formation_energy_with_fermi_level_at_valence_band_top_eV": {"0": 2.04, "-1": 3.76}, "formation_energy_with_fermi_level_in_mid_gap_eV": 1.4, "growth_for_these_energies": {"chemical_potentials_from_elements_at_0_K_eV": {"Sb": -3.1, "Te": -1.3}, "in_equilibrium_with": ["solid GeO₂ from the Materials Project", "solid MgSb₂O₆ from the Materials Project", "solid Mg₃TeO₆ from the Materials Project", "solid Mg₂Te₃O₈ from the Materials Project"]}, "unpaired_electrons": {"0": 1, "-1": 0}, "capture_of_a_carrier": {"charge_before": 0, "captures": "electron", "zero_phonon_line_eV": 3.01, "relaxation_energy_eV": 1.25, "mean_phonon_energy_meV": 60, "huang_rhys_factor": 20.9, "classical_barrier_to_nonradiative_capture_eV": 0.62, "emission_peak_if_radiative_eV": 1.76, "emission_width_at_300_K_eV": 0.71}}, "ground_state": {"method": "r²SCAN", "program": "our DFT code", "energy_above_hull_meV_per_atom": 0, "magnetic_order": "none"}, "notes_on_the_results": {"notes": ["Aligned by the mean electrostatic potential, HSE06's valence-band top lies 0.92 eV below r²SCAN's, and its conduction-band bottom 0.32 eV above r²SCAN's, whose gap is 3.49 eV with the supercell's settings. These values leave out spin–orbit coupling, which hardly changes the ground state's gap. Unless it is said below, a deep level stays put while those edges move, so its depth changes by that edge's shift.", "At the level (0/−1) the hole is localised on a single O (one with 1 Ge, 1 Mg and 1 Sb neighbours). Its energy is taken from the orbital that it empties, in the distorted cell with that orbital filled, since r²SCAN would spread it out, and moves with the valence-band top from r²SCAN to HSE06. It isn't known whether the defect can turn positive, since no starting structure put a second hole into the first one's distortion.", "At a charge of −1, it has 6 O at 1.97 Å, where Te had 6 O at 1.93 Å. At a charge of 0 the defect has the localised hole. 77% of its orbital is on one O, with 8% on another O nearby. The first O's bond to Ge, of 1.87 Å, lengthens by 0.13 Å, its bond to Sb, of 1.97 Å, lengthens by 0.12 Å, and its bond to Mg, of 2.09 Å, lengthens by 0.12 Å.", "By these energies the crystal can't form from O₂ at 1000 K and 1 bar (−1.10 eV for O), so the growth that needs the least of that gas is taken, whether or not it is the best.", "At a charge of 0 the defect can capture an electron from the conduction-band bottom, which frees 3.01 eV. The atoms then move, by 2.2 amu^½ Å in mass-weighted distance, and give 1.25 eV to phonons, so the emission peaks at 1.76 eV. Of that relaxation, 0.40 eV is the correction for the cell's size, mostly for the ions' polarisation beyond it. The motion and its forces are only those within the cell. By the forces that set off that motion, the phonons' mean energy is 60 meV, and so the Huang–Rhys factor is 21. That makes the band 0.64 eV wide at half its height in the cold, and 0.71 eV at 300 K. The two states' parabolas cross 0.62 eV up, which is the classical barrier to capture without light. Any error in HSE06's gap passes into these energies. Stiff modes rule the phonons' mean energy, so the Huang–Rhys factor is a lower bound. The electron is taken from its band's edge, though by this method it first traps itself in this crystal, by perhaps 0.22 eV, which would lower the zero-phonon line by as much. In our tests in GaN, this method's emission peaks were 0.15 to 0.9 eV too low.", "At a charge of +1, r²SCAN's own state would be stable. It is left out, since this method can't put a further hole's energy on the same footing as the trapped first one's, so the defect may well turn positive.", "These further numbers aren't settled. States at a charge of +2 and +1 aren't counted, since this method can't put a further, loosely held hole on the same footing as the trapped first one. If they are counted, then by r²SCAN's own states, at +3, +2, +1, 0 and −1, without the trapped one, (+2/+1) lies 0.55 eV above the valence-band top, and (+1/0) lies 0.90 eV above the valence-band top.", "By this method a hole also traps itself in the perfect crystal, by 0.76 eV, so no more than the rest of its depth binds it to the defect.", "With the Fermi level less than 0.97 eV below the conduction-band bottom its energy is below zero, so it would form until it had pushed the Fermi level back.", "Only the nearest neighbours are listed, so longer bonds may be left out. HSE06 often makes so wide a gap too narrow, by a few tenths of an eV or, in the widest, by over 2 eV, so levels may lie further from one edge or both than is given, and one just inside the true gap may be missed. The edges' error also passes into the formation energies of charged states, and of those with a shallow or localised carrier."]}, "run_times": {"this_property": ["Our DFT code, r²SCAN single point (18 atoms, 75 k-points): 8 s on 4 vCPUs (Intel Xeon Platinum 8488C).", "Our DFT code, HSE06 single point with band energies (18 atoms, 32 k-points, bands at 3 k-points): 45 s on 16 vCPUs (Intel Xeon Platinum 8488C).", "Our DFT code, r²SCAN single point with band energies (18 atoms, 144 k-points, bands at 4 k-points): 15 s on 4 vCPUs (Intel Xeon 6975P-C).", "Our DFT code, r²SCAN DFPT Γ-point phonons, permittivity and Born charges with their ground state (18 atoms, 75 k-points, further k-points of its own for the field's response): 29 s on 16 vCPUs (AMD EPYC).", "pydefect, finite-size charge corrections, 24 runs: 1 to 2 s each on 4 vCPUs (Intel Xeon), summing to 47 s.", "Its runs, timed or not, include those on the perfect crystal, and any on an element, but not those behind its hull of competing phases."]}}